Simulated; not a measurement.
{"formula": "Y2Ni3Al5", "space_group": "Cmc2_1", "property": "Bader charges", "method": {"name": "r²SCAN, with Bader's analysis of the density", "program": "our DFT code", "known_error": "In our tests on over 100 crystals, our DFT code's and VASP's mean charges of an element differed by 0.01 e in the median, and by about 0.3 e at most, in perchlorates, where our DFT code's match a calculation with all the electrons."}, "notes": ["Sites are numbered by element in the order of the structure's list, and are given only where an element's atoms differ by 0.05 e or more.", "A Bader charge is not an oxidation state: in a salt it's usually smaller, and in an alloy it also counts how the atoms share the space.", "Our own script averages the atoms' charges, and gives any maximum of the density on a bond between two like atoms of a non-metal or metalloid to those atoms.", "Electrons between the atoms, as in an electride, count as an atom's unless the density has a maximum there."], "structure": {"cell": {"a": 4.126, "b": 24.466, "c": 6.518}, "sites": [["Y", "4a", 0, 0.022, 0], ["Y", "4a", 0, 0.3252, 0.0523], ["Ni", "4a", 0, 0.1096, 0.7492], ["Ni", "4a", 0, 0.2719, 0.5653], ["Ni", "4a", 0, 0.4504, 0.7867], ["Al", "4a", 0, 0.098, 0.3681], ["Al", "4a", 0, 0.2076, 0.8643], ["Al", "4a", 0, 0.2131, 0.2608], ["Al", "4a", 0, 0.3709, 0.5284], ["Al", "4a", 0, 0.4439, 0.17]], "relaxed_in": "r²SCAN", "starting_structure": "a calculated one from the Alexandria database"}, "values": {"mean_charges_e": {"Y": 1.55, "Ni": -2.63, "Al": 0.96}, "charges_of_unlike_sites_e": {"Ni1": -2.32, "Ni2": -3.18, "Ni3": -2.39, "Al1": 0.77, "Al2": 1.28, "Al3": 0.89, "Al4": 1.05, "Al5": 0.8}, "mean_basin_volumes_Å3": {"Y": 14.9, "Ni": 24.9, "Al": 12.0}}, "ground_state": {"method": "r²SCAN", "program": "our DFT code", "energy_above_hull_meV_per_atom": 101, "magnetic_order": "none"}, "run_times": {"this_property": ["Our DFT code, r²SCAN single point with Bader charges (20 atoms, 336 k-points): 60 s on 16 vCPUs (Intel Xeon)."]}}